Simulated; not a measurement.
{"formula": "NaPd4As3", "space_group": "Imm2", "property": "optical response and colour of a metal", "method": {"name": "r²SCAN", "program": "dft", "known_error": "In our tests on 21 metals, its reflectance near 633 nm missed the measured one by 4 percentage points in the median, but by 19 to 28 in copper, TiN and AuAl₂, and in an earlier test by 38 in VN."}, "notes": ["The spectrum is that of independent particles, without local fields or spin–orbit coupling. The free electrons' damping isn't calculated, but taken as 0.1 eV. The transitions between bands are smeared by 0.1 eV, and their lifetimes, which would smooth peaks and dips, are left out.", "A reflectance is a flat surface's at normal incidence, and the colour is that of its mirror reflection in daylight. They and ε are means over polarisations. The film is free-standing and has that mean ε, and the sunlight is AM1.5G. The sphere is far smaller than the wavelength, and a value for a range is a mean over photon energy.", "The lowest plasmon is taken as the first energy at which ε₁ rises through zero with an ε₂ under 2, or under 5 if that zero is sharp. The strongest peak of energy loss can lie far higher. Over 8 eV ε₁ often grazes zero, so the plasmon can be many eV wide, and another zero could have counted. Its energy hasn't been tested against measurement."], "structure": {"cell": {"a": 3.706, "b": 12.255, "c": 6.252}, "sites": [["Na", "2a", 0, 0, 0], ["Pd", "4d", 0, 0.1207, 0.4259], ["Pd", "4d", 0, 0.3299, 0.2785], ["As", "2b", 0, 0.5, 0.0769], ["As", "4d", 0, 0.3028, 0.6718]], "relaxed_in": "r²SCAN", "starting_structure": "a calculated one, made by putting other elements into a structure from the Materials Project or the Crystallography Open Database and relaxing it with the learned potential PET-OMat"}, "values": {"unscreened_plasma_energy_of_free_electrons_eV": 3.99, "least_unscreened_plasma_energy_over_polarisations_eV": 3.37, "polarisation_of_plasmon_and_onset": "along a", "lowest_plasmon_eV": 15.98, "interband_onset_eV": null, "reflectance_percent": {"450 nm": 52, "550 nm": 57, "633 nm": 55, "650 nm": 54}, "permittivity_at_633_nm": {"ε1": -1.9, "ε2": 18}, "interband_ε2": {"0.5 eV": 61, "0.75 eV": 44, "1 eV": 37, "1.25 eV": 23, "1.5 eV": 21, "2 eV": 18, "3 eV": 8.9, "5 eV": 6.5}, "plasmonic_quality_−ε1/ε2_at_633_nm": 0.11, "colour_CIELAB": {"L*": 79, "a*": -2, "b*": 3, "C*": 3}, "sunlight_absorbed_by_an_opaque_piece_percent": 41, "daylight_through_a_10_nm_film_percent": 28, "width_of_hyperbolic_range_eV": 0.0, "absorption_of_a_small_sphere_in_water_um2_per_um3": {"400 to 700 nm": 21, "700 to 1350 nm": 6.1}, "mean_interband_ε2_from_800_to_2500_nm": 35}, "ground_state": {"method": "r²SCAN", "program": "dft", "energy_above_hull_meV_per_atom": 36, "magnetic_order": "none"}, "notes_on_the_results": {"notes": ["The free electrons' plasma energy is 3.99 eV (4.6 along a, 3.4 along b and 3.9 along c). The plasmon is given for light polarised along a, where the crystal conducts best. That polarisation's ε₁ first rises through zero at 3.40 eV, but with an ε₂ of 4.9 that is too damped to count as a plasmon. With such a loss a zero counts only if its width is under a fifth of its energy, and this one's width is 1.07 eV. The lowest zero that is sharp, or has little loss, is the plasmon at 15.98 eV.", "Up to 8 eV, the mean ε₂ of the transitions between bands has a local peak of 7.4 at 4.6 eV. For light polarised along a, the ε₂ of the transitions between bands is already over 1 at 0.3 eV, the lowest energy that is looked at, so no onset is given. A clear window, in which it stays under 1 just above the plasmon, is looked for only where the plasmon lies under 5 eV.", "At 633 nm, by axis, ε is −6.2 + 16i along a, 3.0 + 16i along b and −2.5 + 21i along c. Depending on the polarisation, it reflects 59% along a, 48% along b and 57% along c, a contrast of 11 points.", "Between 0.5 and 5 eV, a small sphere of it in water absorbs with its most prominent peak at 3.36 eV, where its cross-section for each volume is 52 μm² per μm³ and ε is −2.5 + 5.5i for the polarisation that absorbs most. By 5 eV that cross-section has risen further, to 63. The sphere's plasmon needs ε₁ near −3.5 and a small ε₂.", "From 4.53 eV to 6.00 eV, ε₁ is negative for one polarisation and positive for another, and that is the widest of several such stretches. But to count as hyperbolic it has to be larger in size than ε₂ in both, and no such range is 0.05 eV wide. Within that stretch it comes nearest at 5.05 eV, where ε is −0.29 + 6.9i along a, −1.0 + 6.7i along b and 0.92 + 6.0i along c."]}, "run_times": {"this_property": ["r²SCAN single point with independent-particle optics (8 atoms, 432 k-points, 128 bands, k·p interpolation between the k-points): 3.0 min on 4 vCPUs (Intel Xeon)."]}}